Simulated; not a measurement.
{"series": "Selective deposition: each precursor, with no inhibitor, on two surfaces. The first is bare W(110), and the second is amorphous HfO₂ with 6.7 OH per nm²", "what_changes": "the precursor", "about": "These values are gathered from the members' own records, and the series may have further members that aren't given here. A pair of members is compared in the methods that have both. The methods disagree on it if two put it in opposite orders, each by more than any stated margin, and it's otherwise too close to tell if one is within that margin. Signs are counted likewise. A percentage is null where the mean size is within the margin. Agreement between methods doesn't show that they're right.", "quantities": [{"quantity": "log₁₀ of the precursor's uptake on the first surface over that on the second, at 250 °C", "methods_and_checks": ["Plane-wave PAW DFT, on periodic slabs. Learned potentials quenched any glass and proposed the poses and paths, and r²SCAN+rVV10 refined the lowest, so it gives the structures, bond lengths and charges. The other functionals' energies are single points on those structures, with hybrids only where the slab has a gap. A lower pose or path may exist, and only a few sorts of first reaction were searched. Rates are by transition-state theory, with the precursor at 10 Pa, and some vibrations only estimated. They can't exceed the collisions, so methods that reach that limit agree whatever their barriers. The precursor's uptake is how often an empty site gains it for at least a second. Where the bound molecule stays that long, every collision is assumed to count, less any that a calculated saddle before that state turns back. Otherwise it's the collisions times the chance of its likeliest reaction that leaves its central atom there. It has a range where a product can fall back or carry that atom off, or where the whole molecule, if it ignored its neighbours, would fill most sites but leaves within a second, as the further step that uses that state up takes a second or no time. Where r²SCAN+rVV10 has a by-product leave within that second, its calculated exit is the further step, and gives no range. A method that gives a member such a range has no value for it, so the tallies leave it out, and can overstate the agreement. An H that splits off on a metal is assumed not to return. rev-vdW-DF2 and optB88-vdW are close kin, so their agreement shows little. A star marks what is bound to the surface, and ·H a molecule or ligand that has taken up a hydrogen. This method's transition states missed our check against measurements: r²SCAN+rVV10 put 18 of 19, mostly of small molecules on silicon and metals, lower against the gas than experiments do, and was off by 0.38 eV on average (76% of their mean size, or 3.7 decades in a rate at 250 °C), and rev-vdW-DF2 by 0.30 eV (59%). A second check judged r²SCAN+rVV10's mean errors by pass marks that we fixed beforehand. Its measurements are mostly of small molecules, and its desorptions mostly of weakly bound ones, near 200 K. The 55 free-energy barriers to desorption from metals were 22% off, mostly too high, which passes, but is no better than guessing one value for all (rev-vdW-DF2 was 30% off, mostly too low, and misses). Without Au and Ag r²SCAN+rVV10's error is 32%, which would miss. The 31 on bare oxides and graphite were 18% off, which passes (rev-vdW-DF2 was 29% off, and misses). The 20 prefactors of desorption were 1.5 decades off, mostly too high, which only just passes, but is no better than guessing one value for all. The 16 free-energy barriers to a first reaction on metals were 26% off, mostly too low, which misses (rev-vdW-DF2 was 26% off, mostly too low, and misses). The 14 free-energy barriers to a layer's decomposition on metals were 51% off, mostly too high, which misses, and is no better than guessing one value for all (rev-vdW-DF2 was 50% off, and misses). The worst was four times too high, in a perfect layer that left its fragments no free site, and 3 more layers gave no value. The 10 chances that a precursor reacts at a collision were 4.2 decades off, too high in 8, which misses, and is no better than guessing one value for all (rev-vdW-DF2 was 4.0 decades off, too high in 8, and misses). About half of those references are our estimates from the dose that saturates a face, whereas the calculation is for its best site. The 12 chances that H₂ or CH₄ reacts at a collision with a metal were 1.6 decades off, too high in 12, which passes (rev-vdW-DF2 was 1.0 decades off, too high in 10, and passes). The 43 full layers' densities were 27% off, which misses. On metals the outcome was right for 42 of 43 molecules that react on heating, and 18 of 27 that leave whole, which misses. Another 5 of its slowest cases hadn't ended. No rate was checked for a precursor of Mo, Ru or Hf, on a native oxide, or for any precursor on a layer. Such calculations failed our test of whether they predict a measured selectivity. A kinetic rule, which we fixed beforehand, turned their energies into a call of growth on one surface, on the other, or with no selectivity. It was right for 22 of 50 published cases (44%), where always saying “no selectivity” is right for 25. Of the 25 selective cases it got 6 and had 3 backwards, and it called 9 of the other 25 selective. Where all the functionals agreed it was right for 19 of 38. On 24 further cases it got 11, as does that same guess. This tests the slabs, the energies and that rule together, and says nothing of any one energy's accuracy. The simpler comparisons of rates that are given here weren't tested themselves, and neither they nor the methods' agreement should be read as a forecast of whether or where a film grows. Each surface is one small, ideal patch, which is taken to stay as it is. A rate is that of the most reactive site that was found, however scarce, so a face with few such sites can seem as reactive as one with many. Steps, grain boundaries, dirt, later reactions, the precursor's decomposition in the gas and the growth of nuclei are left out, so a ratio of first steps' rates isn't a film's selectivity."], "members": [{"member": "Hf(NMe₂)₄ [tetrakis(dimethylamido)hafnium]", "note": "By r²SCAN+rVV10, on W(110) the precursor binds by 4.0 eV and stays, and is assumed to be taken up at every collision, which is an upper limit, as any barrier on its way in is left out. On HfO₂ the precursor is taken up by reacting (O–H* + Hf(NMe₂)₄ → O–Hf(NMe₂)₃* + HNMe₂), at about 10^4 s⁻¹. Its calculated uptake is within tenfold on the two by all 3 methods. It's over 1 s⁻¹ on both by all 3 methods. Its binding on HfO₂ has these doubts. The face has rearranged under the bound molecule, in that 1 of its Hf–O bonds parted. The binding includes that, and no barrier to it was searched for. Its reaction on HfO₂ has these doubts. Another proposed path, which might be lower, came to nothing in DFT.", "r²SCAN+rVV10": 0.0, "rev-vdW-DF2": 0.0, "optB88-vdW": 0.0}, {"member": "LaCp₃ [tris(cyclopentadienyl)lanthanum]", "note": "By r²SCAN+rVV10, on W(110) the precursor binds by 3.7 eV and stays, and is assumed to be taken up at every collision, which is an upper limit, as any barrier on its way in is left out. On W(110) its bound state already has a bond far longer than in the gas, and so is partly reacted. On HfO₂ the precursor is taken up by reacting (O–H* + LaCp₃ → O–La(C₅H₅)₂* + CpH), at about 10^4 s⁻¹. Its calculated uptake is within tenfold on the two by all 3 methods. It's over 1 s⁻¹ on both by all 3 methods. Its binding on W(110) has these doubts. The bound molecule comes within 2.4 Å of its periodic image, so its energy includes that contact. The bound molecule has a bond far longer than in the gas (La–C, by 88%), so it's only loosely called whole. Its binding, and the barriers that count from it, are those of a molecule that has already opened or partly come apart.", "r²SCAN+rVV10": 0.0, "rev-vdW-DF2": 0.0, "optB88-vdW": 0.0}, {"member": "MoO₂Cl₂ [dichlorodioxomolybdenum]", "note": "By r²SCAN+rVV10, on W(110) the precursor binds by 5.2 eV and stays, and is assumed to be taken up at every collision, which is an upper limit, as any barrier on its way in is left out. On W(110) its bound state already has a bond far longer than in the gas, and so is partly reacted. On HfO₂ the precursor is taken up by reacting (O–H* + MoO₂Cl₂ → O–MoO₂Cl* + HCl), at very roughly 10^4 s⁻¹. On HfO₂ the top is approximate, so the rate is rough. Its calculated uptake is within tenfold on the two by all 3 methods. It's over 1 s⁻¹ on both by all 3 methods. Its binding on W(110) has these doubts. The bound molecule has a bond far longer than in the gas (Mo–Cl, by 20%), so it's only loosely called whole. Its binding on HfO₂ has these doubts. D3's coefficients for Mo switch near these structures, by a step of about 0.09 eV for each such atom, so HSE06-D3(BJ)'s values are less sure. Its reaction on HfO₂ has these doubts. Its top is a saddle that a separate search of ours found, and wasn't converged again here.", "r²SCAN+rVV10": 0.0, "rev-vdW-DF2": 0.0, "optB88-vdW": 0.0}, {"member": "WCl₅ [tungsten pentachloride]", "note": "By r²SCAN+rVV10, on W(110) the precursor binds by 6.1 eV and stays, and is assumed to be taken up at every collision, which is an upper limit, as any barrier on its way in is left out. On HfO₂ the precursor binds by 3.1 eV and stays, and is assumed to be taken up at every collision, which is an upper limit, as any barrier on its way in is left out. On HfO₂ the face has to rearrange to reach its bound state. Its calculated uptake is within tenfold on the two by all 3 methods. It's over 1 s⁻¹ on both by all 3 methods. Its binding on W(110) has these doubts. The search for poses also met a reacted state (WCl₅ → WCl₃* + Cl* + Cl*) at about -7.0 eV in r²SCAN+rVV10, below the bound molecule and every product on the surface that is given. No path to it is given, so the molecule may be held more firmly than these values and rates suggest. Its binding on HfO₂ has these doubts. The face has rearranged under the bound molecule, in that 1 of its Hf–O and 1 of its O–H bonds parted. The binding includes that, and no barrier to it was searched for.", "r²SCAN+rVV10": 0.0, "rev-vdW-DF2": 0.0, "optB88-vdW": 0.0}, {"member": "Y(MeCp)₃ [tris(methylcyclopentadienyl)yttrium]", "note": "By r²SCAN+rVV10, on W(110) the precursor binds by 3.9 eV and stays, and is assumed to be taken up at every collision, which is an upper limit, as any barrier on its way in is left out. On W(110) its bound state already has a bond far longer than in the gas, and so is partly reacted. On HfO₂ the precursor is taken up by reacting (O–H* + Y(MeCp)₃ → O–Y(MeCp)₂* + MeCpH), at about 10^4 s⁻¹. Its calculated uptake is within tenfold on the two by all 3 methods. It's over 1 s⁻¹ on both by all 3 methods. Its binding on W(110) has these doubts. The bound molecule comes within 2.9 Å of its periodic image, so its energy includes that contact. The bound molecule has a bond far longer than in the gas (Y–C, by 86%), so it's only loosely called whole. Its binding, and the barriers that count from it, are those of a molecule that has already opened or partly come apart. Its binding on HfO₂ has these doubts. The bound molecule comes within 2.8 Å of its periodic image, so its energy includes that contact. Its reaction on HfO₂ has these doubts. A path with a saddle 0.26 eV lower was passed over, for its poorer product or its other stages.", "r²SCAN+rVV10": 0.0, "rev-vdW-DF2": 0.0, "optB88-vdW": 0.0}, {"member": "ZrCl₄ [zirconium tetrachloride]", "note": "By r²SCAN+rVV10, on W(110) the precursor binds by 3.4 eV and stays, and is assumed to be taken up at every collision, which is an upper limit, as any barrier on its way in is left out. On W(110) its bound state already has a bond far longer than in the gas, and so is partly reacted. On HfO₂ the precursor binds by 2.7 eV and stays, and is assumed to be taken up at every collision, which is an upper limit, as any barrier on its way in is left out. Its calculated uptake is within tenfold on the two by all 3 methods. It's over 1 s⁻¹ on both by all 3 methods. Its binding on W(110) has these doubts. The bound molecule has a bond far longer than in the gas (Zr–Cl, by 26%), so it's only loosely called whole. Its binding on HfO₂ has these doubts. One of the face's protons moved to, or well towards, another atom under the bound molecule. The binding includes that, and no barrier to it was searched for.", "r²SCAN+rVV10": 0.0, "rev-vdW-DF2": 0.0, "optB88-vdW": 0.0}, {"member": "ZrCp(NMe₂)₃ [(cyclopentadienyl)tris(dimethylamido)zirconium]", "note": "By r²SCAN+rVV10, on W(110) the precursor binds by 4.3 eV and stays, and is assumed to be taken up at every collision, which is an upper limit, as any barrier on its way in is left out. On W(110) its bound state already has a bond far longer than in the gas, and so is partly reacted. On HfO₂ the precursor is taken up by reacting (O–H* + ZrCp(NMe₂)₃ → O–Zr(C₅H₅)(NMe₂)₂* + HNMe₂), at about 10^4 s⁻¹. On HfO₂ DFT didn't search for a barrier on the way to that path's start, so the rate may be too high. Its calculated uptake is within tenfold on the two by all 3 methods. It's over 1 s⁻¹ on both by all 3 methods. Its binding on W(110) has these doubts. The bound molecule comes within 2.4 Å of its periodic image, so its energy includes that contact. The bound molecule has a bond far longer than in the gas (Zr–C, by 87%), so it's only loosely called whole. Its binding, and the barriers that count from it, are those of a molecule that has already opened or partly come apart. Its binding on HfO₂ has these doubts. The face has rearranged under the bound molecule, in that 1 of its Hf–O bonds parted. The binding includes that, and no barrier to it was searched for.", "r²SCAN+rVV10": 0.0, "rev-vdW-DF2": 0.0, "optB88-vdW": 0.0}]}, {"quantity": "the precursor's binding energy on the first clean surface less that on the second, in eV, which is negative where the first binds it more strongly", "methods_and_checks": ["Plane-wave PAW DFT, on periodic slabs. Learned potentials quenched any glass and proposed the poses and paths, and r²SCAN+rVV10 refined the lowest, so it gives the structures, bond lengths and charges. The other functionals' energies are single points on those structures, with hybrids only where the slab has a gap. A lower pose or path may exist, and only a few sorts of first reaction were searched. This method's transition states missed our check against measurements: r²SCAN+rVV10 put 18 of 19, mostly of small molecules on silicon and metals, lower against the gas than experiments do, and was off by 0.38 eV on average (76% of their mean size, or 3.7 decades in a rate at 250 °C), and rev-vdW-DF2 by 0.30 eV (59%). A second check judged r²SCAN+rVV10's mean errors by pass marks that we fixed beforehand. Its measurements are mostly of small molecules, and its desorptions mostly of weakly bound ones, near 200 K. The 55 free-energy barriers to desorption from metals were 22% off, mostly too high, which passes, but is no better than guessing one value for all (rev-vdW-DF2 was 30% off, mostly too low, and misses). Without Au and Ag r²SCAN+rVV10's error is 32%, which would miss. The 31 on bare oxides and graphite were 18% off, which passes (rev-vdW-DF2 was 29% off, and misses). The 20 prefactors of desorption were 1.5 decades off, mostly too high, which only just passes, but is no better than guessing one value for all. The 16 free-energy barriers to a first reaction on metals were 26% off, mostly too low, which misses (rev-vdW-DF2 was 26% off, mostly too low, and misses). The 14 free-energy barriers to a layer's decomposition on metals were 51% off, mostly too high, which misses, and is no better than guessing one value for all (rev-vdW-DF2 was 50% off, and misses). The worst was four times too high, in a perfect layer that left its fragments no free site, and 3 more layers gave no value. The 10 chances that a precursor reacts at a collision were 4.2 decades off, too high in 8, which misses, and is no better than guessing one value for all (rev-vdW-DF2 was 4.0 decades off, too high in 8, and misses). About half of those references are our estimates from the dose that saturates a face, whereas the calculation is for its best site. The 12 chances that H₂ or CH₄ reacts at a collision with a metal were 1.6 decades off, too high in 12, which passes (rev-vdW-DF2 was 1.0 decades off, too high in 10, and passes). The 43 full layers' densities were 27% off, which misses. On metals the outcome was right for 42 of 43 molecules that react on heating, and 18 of 27 that leave whole, which misses. Another 5 of its slowest cases hadn't ended. No rate was checked for a precursor of Mo, Ru or Hf, on a native oxide, or for any precursor on a layer. These are calculated steps on ideal slabs, and no forecast of whether or where a film grows, even where the methods agree. A rule that we built on such steps called 22 of 50 published cases of selective deposition rightly (44%), where always saying “no selectivity” gets 25."], "members": [{"member": "Hf(NMe₂)₄ [tetrakis(dimethylamido)hafnium]", "note": "Its binding on HfO₂ has these doubts. The face has rearranged under the bound molecule, in that 1 of its Hf–O bonds parted. The binding includes that, and no barrier to it was searched for.", "r²SCAN+rVV10": -1.83, "rev-vdW-DF2": -1.58, "optB88-vdW": -1.22}, {"member": "LaCp₃ [tris(cyclopentadienyl)lanthanum]", "note": "Its binding on W(110) has these doubts. The bound molecule comes within 2.4 Å of its periodic image, so its energy includes that contact. The bound molecule has a bond far longer than in the gas (La–C, by 88%), so it's only loosely called whole. Its binding, and the barriers that count from it, are those of a molecule that has already opened or partly come apart.", "r²SCAN+rVV10": -2.04, "rev-vdW-DF2": -1.81, "optB88-vdW": -1.25}, {"member": "MoO₂Cl₂ [dichlorodioxomolybdenum]", "note": "Its binding on W(110) has these doubts. The bound molecule has a bond far longer than in the gas (Mo–Cl, by 20%), so it's only loosely called whole. Its binding on HfO₂ has these doubts. D3's coefficients for Mo switch near these structures, by a step of about 0.09 eV for each such atom, so HSE06-D3(BJ)'s values are less sure.", "r²SCAN+rVV10": -3.23, "rev-vdW-DF2": -3.09, "optB88-vdW": -2.85}, {"member": "WCl₅ [tungsten pentachloride]", "note": "Its binding on W(110) has these doubts. The search for poses also met a reacted state (WCl₅ → WCl₃* + Cl* + Cl*) at about -7.0 eV in r²SCAN+rVV10, below the bound molecule and every product on the surface that is given. No path to it is given, so the molecule may be held more firmly than these values and rates suggest. Its binding on HfO₂ has these doubts. The face has rearranged under the bound molecule, in that 1 of its Hf–O and 1 of its O–H bonds parted. The binding includes that, and no barrier to it was searched for.", "r²SCAN+rVV10": -3.08, "rev-vdW-DF2": -3.08, "optB88-vdW": -2.66}, {"member": "Y(MeCp)₃ [tris(methylcyclopentadienyl)yttrium]", "note": "Its binding on W(110) has these doubts. The bound molecule comes within 2.9 Å of its periodic image, so its energy includes that contact. The bound molecule has a bond far longer than in the gas (Y–C, by 86%), so it's only loosely called whole. Its binding, and the barriers that count from it, are those of a molecule that has already opened or partly come apart. Its binding on HfO₂ has these doubts. The bound molecule comes within 2.8 Å of its periodic image, so its energy includes that contact.", "r²SCAN+rVV10": -2.28, "rev-vdW-DF2": -2.03, "optB88-vdW": -1.53}, {"member": "ZrCl₄ [zirconium tetrachloride]", "note": "Its binding on W(110) has these doubts. The bound molecule has a bond far longer than in the gas (Zr–Cl, by 26%), so it's only loosely called whole. Its binding on HfO₂ has these doubts. One of the face's protons moved to, or well towards, another atom under the bound molecule. The binding includes that, and no barrier to it was searched for.", "r²SCAN+rVV10": -0.69, "rev-vdW-DF2": -0.78, "optB88-vdW": -0.45}, {"member": "ZrCp(NMe₂)₃ [(cyclopentadienyl)tris(dimethylamido)zirconium]", "note": "Its binding on W(110) has these doubts. The bound molecule comes within 2.4 Å of its periodic image, so its energy includes that contact. The bound molecule has a bond far longer than in the gas (Zr–C, by 87%), so it's only loosely called whole. Its binding, and the barriers that count from it, are those of a molecule that has already opened or partly come apart. Its binding on HfO₂ has these doubts. The face has rearranged under the bound molecule, in that 1 of its Hf–O bonds parted. The binding includes that, and no barrier to it was searched for.", "r²SCAN+rVV10": -2.54, "rev-vdW-DF2": -2.22, "optB88-vdW": -1.64}]}]}